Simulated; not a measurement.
{"fragment": "SiI", "formula": "SiI", "face": "Mo₅Si₃(110)", "about": "Part of a network of reactions for the thermal atomic layer deposition of Mo5Si3 on itself. The slab was cut from the crystal at rev-vdW-DF2's lattice (a = 9.661, c = 4.905 Å), and is 6.8 Å thick, with its lowest 39% of atoms held and Si outermost. In rev-vdW-DF2 it had the lowest surface energy of 18 endings of 3 low-index faces that aren't polar, each in its smallest cell, at chemical potentials midway between those of the film's equilibria with its two neighbouring solids. In rev-vdW-DF2's tests of this slab with Cl, CO and an adatom, a finer k-mesh than the energies' moved an energy of adsorption by up to 0.01 eV (0.7%), a wider cell (where the site was the same) by 0.010 eV (0.5%), and more held layers by 0.11 eV (5.8%), where the percentages are of those energies' mean size.", "method": "Plane-wave PAW DFT. rev-vdW-DF2 made the structures and vibrations, from starts that learned potentials proposed, and r²SCAN+rVV10, optB88-vdW and RPBE are single points on those structures. optB88-vdW is close kin to rev-vdW-DF2, so their agreement shows little, and RPBE has no dispersion, so it binds large fragments too weakly. A star marks what is adsorbed. Each fragment is alone in its cell on a clean face, where a film that grows is crowded and rough. Energies are electronic, with no zero-point energy unless they say so. The slab is Mo30Si24, with its lowest 21 atoms held, in a cell of 1.01 nm² by 22.5 Å, with a dipole correction. Its k-mesh is 2×2 shifted for structures and 3×3 for energies, which are extrapolated from a Gaussian smearing of 0.2 eV. Each energy had a search for lower electronic states. rev-vdW-DF2's also tested for a magnet, and the other methods have spin only where it found one. Free molecules and solids were relaxed in rev-vdW-DF2 too, in cells and meshes of their own, and each method has one cutoff for them and the slab. Atoms count as bonded within 1.22 times the sum of their covalent radii plus 0.1 Å, and hollows of different stacking aren't told apart. Wavenumbers are with the slab held still, so by the reduced mass the stretch of a bond to one of its atoms is too low, by up to about half where that atom is much the lighter.", "search": "The learned potential PET-MAD relaxed 40 starts, which were made by docking it at random sites. It then tried 16 changes to the lowest. Another learned potential relaxed 48 more starts. DFT relaxed 5 of the proposed structures.", "known_errors": ["Against 9 binding energies of H, O and small molecules on Ru, Rh and Ir, derived from measurements, the mean absolute error was 0.33 eV (29% of the mean size) in rev-vdW-DF2, 0.49 (43%) in r²SCAN+rVV10, 0.33 (29%) in optB88-vdW and 0.29 (25%) in RPBE. In rev-vdW-DF2, all of them were too strong. RPBE's error is mostly that of NH₃ and two alkanes, which it binds too weakly or not at all. In rev-vdW-DF2, 7 differences between them of over 0.2 eV (0.61 on average) were 25% off, and 100% had the right sign. So rev-vdW-DF2 missed our pass mark (0.2 eV and 25%, with differences under 50% off and 85% right in sign). Trends between faces are barely tested. No measured case had a halogen, a precursor or a large ligand, or was on Mo or a compound.", "A random 75 early fragments were searched again, about three times as hard and from another seed. In rev-vdW-DF2 that found a state over 0.1 eV lower (3% of a mean formation energy) in 6 of them, by at most 0.8 eV. The larger ones among them had had about 50 to 65 starts on PET-MAD, where later ones have 112."], "first_starts_that_became_something_else_on_PET-MAD": {"I* + Si*": 12}, "formation_energy_eV": {"reaction": "SiH4(g) + HI(g) → SiI* + 2.5 H2(g)", "rev-vdW-DF2": -1.58, "r²SCAN+rVV10": -1.6, "optB88-vdW": -1.53, "RPBE": -1.02, "range": "0.58 eV, 40% of their mean size (0.07 eV without RPBE)", "signs": "agree"}, "in_rev-vdW-DF2": {"bonded": "Si to 2 Mo and 1 Si", "bonds_to_the_slab_Å": {"Si1–Mo(s)": [2.42, 2.42], "Si1–Si(s)": [2.62]}, "own_bonds_Å": {"Si1–I2": 2.45}, "bader_charge_e": -0.1, "bader_charges_e": {"Si1": 0.35, "I2": -0.45}, "work_function_eV": {"clean": 4.92, "with_it": 4.85}, "d_band_centre_of_the_bonded_atoms_when_clean_eV": -0.32, "largest_move_of_a_slab_atom_Å": 0.17, "wavenumbers_cm-1": "20 26 98 144 257 468", "poses_and_their_eV_above_it_on_the_structures_mesh": [["Si to 2 Mo and 1 Si", 0.0], ["Si to 1 Mo and 2 Si; I to 2 Mo", 0.0], ["Si to 3 Mo and 3 Si", 0.57]], "structure_Å": "Si1 0.00 0.00 0.95; I2 -0.83 0.77 3.12; Si(s) -1.36 1.26 -0.91; Mo(s) 1.46 0.62 -0.88; Mo(s) -0.51 -1.50 -0.88"}, "run_times": ["a search for a fragment's poses with the learned potential PET-MAD (56 atoms): 132 s on 16 vCPUs (AMD EPYC).", "relaxations with a learned potential, and not DFT (56 atoms): 4 s on one shared H100.", "rev-vdW-DF2 relaxation of a slab, 6 runs (54 to 56 atoms): 20 to 127 s each on 16 vCPUs (AMD EPYC, Intel Xeon).", "rev-vdW-DF2 single point on a slab, with a search for lower electronic states, 4 runs (54 to 56 atoms): 14 to 1,162 s each on 16 vCPUs (AMD EPYC, Intel Xeon).", "r²SCAN+rVV10 single point on a slab, with a search for lower electronic states, 2 runs (54 to 56 atoms): 74 to 105 s each on 16 vCPUs (AMD EPYC, Intel Xeon).", "optB88-vdW single point on a slab, with a search for lower electronic states, 2 runs (54 to 56 atoms): 19 to 68 s each on 16 vCPUs (AMD EPYC, Intel Xeon).", "RPBE single point on a slab, with a search for lower electronic states, 2 runs (54 to 56 atoms): 16 to 47 s each on 16 vCPUs (AMD EPYC, Intel Xeon).", "rev-vdW-DF2 force constants of an adsorbate by finite differences in the DFT code (56 atoms): 123 s on 16 vCPUs (AMD EPYC)."]}